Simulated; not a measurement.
{"material": "amorphous SiO₂/largely crystalline HfO₂ with an oxide layer of 75% Po and 25% Ga", "family": "dipole layers between amorphous silica and largely crystalline hafnia", "design": {"dopant": "Po", "codopant": "Ga", "share": 25}, "added_cations_1e14_per_cm2": {"Ga": 1.81, "Po": 5.44}, "method": "Learned potentials made this structure. NEP89 quenched the two films, and PET-MAD relaxed them, and then, with every mass set to 25 u, melted the middle of the stack at 5000 K, held it at 3200 K for 4.5 ps, cooled it to 1400 K in 9 ps and then to 100 K, and relaxed it. r²SCAN at 500 eV (PAW, Γ point, dipole correction) then relaxed it for up to 12 steps, towards 0.12 eV/Å. Atoms tagged 0 stayed where the potentials put them, and those tagged 2 moved as one body. The undoped stacks' and crystalline oxides' values were calculated beforehand in the DFT code, with the same PAW files. A threshold shift is the vacuum step of a blank, which is the same stack with a layer of HfO₂, less this stack's.", "check_against_measurements": "This method missed its check: for six elements, differences between mean shifts were 0.32 V off, where 0.25 was allowed and predicting no change gives 0.44. That supports a large change's direction, and not its size. The other quantities are unchecked. No measured shift was compared for Ga. No measured shift was compared for Po.", "limits": "There is no silicon channel, gate metal or fixed charge, and the layer was put at the interface by hand. The potentials have no explicit long-range electrostatics. PET-MAD's energies favour large dipoles more than r²SCAN's do, so it probably exaggerates differences between layers. The slab's free faces can set its gap. The melt's height is fixed by an assumed volume for each oxide, which the added thickness mostly repeats.", "note": "This is one small glass. Its step scatters from glass to glass by 0.6 to 1.2 V, depending on the layer, so only the mean of many is a prediction. A state's shares are as the DFT code divides it among the atoms, and another division would give other shares.", "zero_of_the_shifts": "The blank only adds HfO₂ to HfO₂, which should shift nothing, yet its vacuum step lies 0.26 ± 0.05 V from that of the stack with no layer, for an unknown cause. So the zero of these shifts is unsure by about that much, and those from the blank were mostly more negative than the measured ones.", "threshold_shift_of_all_cells_V": {"mean": -0.705, "standard_error": 0.066, "cells": 123, "mean_from_the_stack_with_no_layer": -0.446}, "r2SCAN": {"vacuum_step_hafnia_less_silica_eV": -1.166, "slab_gap_eV": 2.546, "highest_filled_state_shares": {"O": 0.94, "Si": 0.0, "Hf": 0.06, "Po": 0.0, "Ga": 0.0}, "lowest_empty_state_shares": {"O": 0.44, "Si": 0.03, "Hf": 0.0, "Po": 0.52, "Ga": 0.01}, "threshold_shift_V": -0.295, "largest_force_left_eV_per_angstrom": 0.225, "dopants": {"Ga": {"effective_coordination_number": 3.85, "oxygen_bond_angstrom": 1.84, "share_of_its_oxygens_on_Si": 0.12, "share_of_its_oxygens_on_Hf": 0.5}, "Po": {"effective_coordination_number": 3.47, "oxygen_bond_angstrom": 2.071, "share_of_its_oxygens_on_Si": 0.43, "share_of_its_oxygens_on_Hf": 0.38}}, "Si_O_Si_bridges": 42, "oxygens_on_one_Si": 12, "O_O_bonds": 0}, "structure_from_the_learned_potentials": {"cell_angstrom": [10.5, 10.5, 30.0], "elements": "O Si O O O O O O O O O O O Si Si Si O O Si Si O O O O Si Si O Si Si O Si O Si O O O O Si O Si Si O O O Si O O O O O Si O O O O O O O Si O Si O Si O O Si Si Si Si O O O Hf O O Hf Hf O O O O O O O O O O O O Hf O O O Hf O Hf O O O O O O Hf O Hf O O Hf Hf Hf O O Hf O O O Hf Hf O O O O Hf O Hf Hf O Hf O Hf O Hf O O Hf Hf O O O Hf O O O Hf Po O O O Po Po O O Po O Ga O O O O O Ga O Po Po O O O", "tags": "01100111000100001100110111110001100100111000001010010110000111100011001111121122222111212221111211212221112211212222112211212122112221122211121211111111111111111111111", "positions_angstrom": [[9.02, 7.674, 6.299], [9.88, 7.455, 11.632], [5.53, 8.81, 14.632], [6.569, 7.898, 8.909], [5.704, 0.952, 7.951], [3.861, 5.977, 12.604], [10.132, 8.406, 12.932], [2.681, 1.667, 9.92], [7.184, 9.766, 6.361], [5.627, 4.313, 5.733], [6.888, 3.154, 7.618], [9.477, 5.964, 12.175], [9.786, 10.264, 6.259], [10.114, 6.482, 6.637], [3.222, 9.884, 6.579], [6.782, 3.162, 5.99], [3.19, 3.818, 13.923], [3.176, 3.784, 11.258], [4.653, 4.762, 6.999], [9.652, 3.538, 6.274], [5.547, 6.047, 10.54], [0.727, 7.326, 10.755], [3.261, 10.345, 8.131], [5.835, 2.726, 10.01], [8.783, 2.456, 15.886], [2.017, 7.911, 9.95], [1.8, 9.529, 10.026], [2.919, 4.669, 12.598], [9.175, 4.836, 8.896], [6.327, 1.685, 5.499], [5.993, 0.391, 6.427], [7.281, 10.03, 10.418], [6.413, 8.222, 13.42], [0.166, 2.249, 6.132], [3.303, 5.57, 6.574], [3.393, 7.663, 10.717], [5.41, 5.811, 7.965], [2.508, 6.942, 6.991], [4.402, 1.652, 11.91], [5.804, 2.429, 11.616], [7.798, 8.752, 9.594], [2.224, 7.022, 8.584], [3.272, 8.268, 6.499], [9.987, 6.098, 8.229], [8.67, 9.215, 6.79], [1.891, 0.118, 5.958], [8.649, 7.9, 10.693], [4.352, 3.371, 7.835], [7.022, 1.477, 12.011], [10.084, 5.055, 5.827], [0.534, 0.724, 6.661], [10.07, 4.43, 10.201], [1.067, 7.062, 6.28], [9.057, 4.1, 15.816], [9.783, 3.39, 12.52], [8.748, 9.251, 8.411], [8.274, 3.358, 5.418], [9.363, 3.619, 7.857], [5.638, 2.512, 8.424], [1.342, 5.045, 12.389], [7.75, 0.071, 11.865], [7.101, 6.777, 13.765], [10.403, 4.685, 11.76], [4.597, 10.316, 5.859], [0.81, 0.624, 8.291], [6.348, 6.304, 9.164], [2.954, 2.184, 11.416], [4.56, 6.913, 11.49], [2.168, 0.381, 9.181], [7.698, 5.417, 9.16], [7.446, 9.46, 13.018], [1.707, 1.732, 12.327], [0.026, 1.242, 18.228], [1.628, 5.123, 16.766], [10.157, 3.462, 18.248], [1.959, 0.79, 24.15], [1.883, 9.429, 20.047], [0.235, 3.256, 21.038], [3.708, 7.189, 24.581], [3.708, 9.996, 24.522], [7.207, 9.998, 24.53], [7.21, 1.94, 24.58], [3.709, 4.747, 24.527], [7.618, 8.846, 20.695], [5.215, 2.266, 18.745], [3.918, 3.149, 21.012], [8.948, 4.794, 22.574], [5.44, 10.462, 19.309], [8.957, 7.515, 22.766], [8.958, 0.793, 24.152], [5.457, 10.042, 22.568], [2.146, 4.417, 19.582], [4.8, 4.921, 18.398], [8.848, 0.06, 20.544], [3.538, 9.019, 18.459], [1.959, 6.041, 24.154], [9.231, 10.134, 18.474], [8.929, 7.375, 18.304], [8.947, 10.042, 22.568], [2.207, 2.266, 18.308], [7.206, 4.749, 24.535], [5.457, 4.793, 22.573], [5.46, 0.792, 24.154], [7.459, 4.379, 18.628], [5.712, 5.027, 20.342], [7.194, 0.923, 21.118], [3.708, 1.937, 24.58], [0.209, 3.378, 23.054], [6.123, 3.513, 17.465], [2.006, 2.443, 20.435], [1.956, 4.789, 22.572], [6.122, 4.282, 15.267], [3.71, 8.627, 23.051], [1.959, 2.263, 22.762], [5.459, 7.514, 22.768], [1.956, 10.038, 22.567], [2.124, 6.038, 20.689], [8.912, 3.791, 20.057], [0.206, 9.997, 24.52], [0.209, 7.189, 24.58], [3.629, 8.749, 20.987], [3.263, 0.788, 20.278], [0.209, 8.626, 23.05], [0.636, 0.751, 20.272], [7.208, 3.383, 23.057], [8.935, 7.25, 20.262], [7.21, 7.191, 24.582], [3.709, 3.378, 23.054], [1.632, 7.472, 19.543], [5.419, 1.515, 20.648], [0.21, 1.938, 24.579], [8.957, 6.043, 24.157], [5.461, 2.265, 22.768], [6.947, 3.446, 20.947], [2.995, 4.122, 17.765], [5.46, 6.042, 24.158], [8.959, 2.266, 22.766], [0.207, 4.747, 24.525], [1.595, 10.349, 18.123], [3.608, 0.569, 18.165], [4.328, 0.256, 16.386], [1.958, 7.512, 22.764], [4.203, 3.155, 16.483], [7.208, 8.632, 23.054], [10.313, 1.586, 13.288], [10.007, 5.573, 20.055], [9.359, 0.45, 11.893], [8.979, 1.856, 19.521], [7.461, 4.687, 13.801], [6.127, 0.034, 15.609], [8.447, 2.151, 14.306], [7.18, 6.258, 20.562], [10.144, 5.279, 17.263], [10.068, 6.41, 15.212], [4.646, 3.069, 14.689], [10.42, 8.746, 20.919], [8.82, 9.045, 15.714], [5.469, 8.061, 12.133], [5.495, 1.517, 14.336], [6.454, 8.881, 17.487], [8.269, 8.865, 17.527], [5.975, 3.785, 12.547], [10.497, 8.291, 14.959], [5.259, 8.474, 19.411], [10.088, 1.567, 16.246], [7.462, 2.13, 16.752], [4.044, 6.113, 20.702]]}, "structure_after_r2SCAN": {"cell_angstrom": [10.5, 10.5, 30.0], "elements": "O Si O O O O O O O O O O O Si Si Si O O Si Si O O O O Si Si O Si Si O Si O Si O O O O Si O Si Si O O O Si O O O O O Si O O O O O O O Si O Si O Si O O Si Si Si Si O O O Hf O O Hf Hf O O O O O O O O O O O O Hf O O O Hf O Hf O O O O O O Hf O Hf O O Hf Hf Hf O O Hf O O O Hf Hf O O O O Hf O Hf Hf O Hf O Hf O Hf O O Hf Hf O O O Hf O O O Hf Po O O O Po Po O O Po O Ga O O O O O Ga O Po Po O O O", "tags": "01100111000100001100110111110001100100111000001010010110000111100011001111121122222111212221111211212221112211212222112211212122112221122211121211111111111111111111111", "positions_angstrom": [[9.02, 7.674, 6.299], [9.831, 7.487, 11.67], [5.377, 8.882, 14.656], [6.569, 7.898, 8.909], [5.704, 0.952, 7.951], [3.806, 5.974, 12.599], [10.065, 8.398, 13.004], [2.67, 1.654, 9.945], [7.184, 9.766, 6.361], [5.627, 4.313, 5.733], [6.888, 3.154, 7.618], [9.371, 5.998, 12.185], [9.786, 10.264, 6.259], [10.114, 6.482, 6.637], [3.222, 9.884, 6.579], [6.782, 3.162, 5.99], [3.057, 3.851, 13.928], [3.002, 3.839, 11.248], [4.653, 4.762, 6.999], [9.652, 3.538, 6.274], [5.542, 6.079, 10.55], [0.676, 7.348, 10.776], [3.261, 10.345, 8.131], [5.801, 2.725, 10.018], [8.55, 2.444, 15.941], [1.971, 7.904, 9.951], [1.786, 9.523, 10.009], [2.802, 4.71, 12.606], [9.175, 4.836, 8.896], [6.327, 1.685, 5.499], [5.993, 0.391, 6.427], [7.259, 10.054, 10.424], [6.275, 8.277, 13.463], [0.166, 2.249, 6.132], [3.303, 5.57, 6.574], [3.341, 7.638, 10.715], [5.41, 5.811, 7.965], [2.508, 6.942, 6.991], [4.301, 1.786, 11.964], [5.736, 2.487, 11.644], [7.782, 8.777, 9.599], [2.224, 7.022, 8.584], [3.272, 8.268, 6.499], [9.987, 6.098, 8.229], [8.67, 9.215, 6.79], [1.891, 0.118, 5.958], [8.621, 7.942, 10.711], [4.352, 3.371, 7.835], [6.879, 1.457, 12.069], [10.084, 5.055, 5.827], [0.534, 0.724, 6.661], [10.02, 4.433, 10.232], [1.067, 7.062, 6.28], [8.81, 4.077, 15.927], [9.663, 3.441, 12.587], [8.748, 9.251, 8.411], [8.274, 3.358, 5.418], [9.363, 3.619, 7.857], [5.638, 2.512, 8.424], [1.225, 5.106, 12.451], [7.656, 0.085, 11.902], [6.915, 6.807, 13.814], [10.3, 4.716, 11.8], [4.597, 10.316, 5.859], [0.81, 0.624, 8.291], [6.348, 6.304, 9.164], [2.838, 2.234, 11.437], [4.516, 6.913, 11.49], [2.168, 0.381, 9.181], [7.698, 5.417, 9.16], [7.351, 9.464, 13.045], [1.562, 1.783, 12.31], [-0.214, 1.326, 18.354], [1.308, 5.228, 16.985], [10.019, 3.481, 18.417], [1.732, 0.894, 24.283], [1.664, 9.555, 20.157], [0.009, 3.377, 21.164], [3.482, 7.293, 24.715], [3.481, 10.1, 24.655], [6.98, 10.102, 24.663], [6.983, 2.043, 24.714], [3.482, 4.851, 24.66], [7.371, 8.919, 20.787], [5.042, 2.362, 18.846], [3.719, 3.28, 21.131], [8.722, 4.897, 22.707], [5.251, 10.576, 19.46], [8.731, 7.619, 22.899], [8.731, 0.897, 24.285], [5.23, 10.145, 22.702], [1.942, 4.561, 19.732], [4.626, 5.006, 18.558], [8.612, 0.132, 20.68], [3.329, 9.153, 18.598], [1.732, 6.145, 24.288], [9.033, 10.192, 18.602], [8.698, 7.455, 18.393], [8.721, 10.146, 22.701], [2.056, 2.41, 18.439], [6.98, 4.853, 24.669], [5.231, 4.897, 22.706], [5.233, 0.896, 24.287], [7.396, 4.399, 18.606], [5.414, 5.117, 20.522], [6.98, 1.008, 21.31], [3.482, 2.041, 24.713], [-0.017, 3.482, 23.187], [5.936, 3.602, 17.56], [1.786, 2.572, 20.551], [1.73, 4.893, 22.705], [5.941, 4.354, 15.327], [3.484, 8.731, 23.184], [1.733, 2.366, 22.896], [5.232, 7.618, 22.902], [1.729, 10.142, 22.7], [1.902, 6.174, 20.857], [8.68, 3.816, 20.188], [-0.02, 10.101, 24.653], [-0.017, 7.293, 24.713], [3.438, 8.86, 21.103], [3.048, 0.908, 20.391], [-0.018, 8.73, 23.183], [0.408, 0.866, 20.401], [6.982, 3.487, 23.19], [8.684, 7.332, 20.356], [6.983, 7.295, 24.716], [3.483, 3.482, 23.187], [1.414, 7.586, 19.683], [5.235, 1.631, 20.791], [-0.016, 2.042, 24.712], [8.731, 6.147, 24.29], [5.234, 2.369, 22.901], [6.697, 3.532, 21.042], [2.759, 4.272, 17.908], [5.233, 6.146, 24.291], [8.732, 2.37, 22.899], [-0.019, 4.851, 24.658], [1.401, 10.493, 18.259], [3.418, 0.712, 18.289], [4.158, 0.339, 16.513], [1.732, 7.616, 22.898], [3.972, 3.317, 16.59], [6.982, 8.736, 23.187], [10.183, 1.649, 13.341], [9.71, 5.632, 20.024], [9.256, 0.502, 11.988], [8.714, 1.899, 19.644], [7.324, 4.759, 13.914], [5.927, 0.078, 15.702], [8.321, 2.115, 14.352], [6.922, 6.324, 20.613], [9.806, 5.292, 17.478], [9.693, 6.431, 15.354], [4.449, 3.124, 14.817], [10.173, 8.833, 21.038], [8.698, 9.131, 15.786], [5.36, 8.098, 12.156], [5.291, 1.588, 14.448], [6.277, 9.062, 17.56], [8.089, 8.962, 17.59], [6.006, 3.857, 12.52], [10.308, 8.226, 15.055], [5.02, 8.606, 19.577], [9.847, 1.581, 16.375], [7.186, 2.133, 16.769], [3.81, 6.265, 20.871]]}, "run_times": ["melt and quench of 2 cells with the learned potential PET-MAD, 64 runs (167 atoms): 2,151 to 11,276 s each on 4 vCPUs (AMD EPYC, Intel Xeon).", "r²SCAN relaxation, 127 runs (167 atoms): 520 to 3,984 s each on 16 vCPUs (AMD EPYC, Intel Xeon).", "HSE06 single point, 4 runs (167 atoms): 663 to 1,108 s each on 16 vCPUs (AMD EPYC, Intel Xeon)."]}